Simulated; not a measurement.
{"what": "Modifying a surface, as before an etch: H replaced by F, on Si(110), with one H on each top Si atom", "coverage": "3 exchanges in the cell, which is 2.4 per nm², or 1/2 for each (1×1) cell of the unreconstructed face", "series": "The coverage changes, through 1, 3, 6, 9 and 12 in the cell.", "method": "Plane-wave PAW DFT in our DFT code, with a smooth cutoff centred on 570 eV, a Γ-centred 3×3 mesh, a dipole correction, and Gaussian smearing of 0.02 eV, extrapolated to zero. Slabs and gases were relaxed in r²SCAN+rVV10. RPBE, rev-vdW-DF2 and HSE06 are single points on the r²SCAN+rVV10 structures and lattice, and of those only rev-vdW-DF2 has dispersion. The cell keeps the untreated lattice, so a modified layer can be strained. Energies have no zero-point, thermal or spin–orbit terms, and none is a barrier. Each slab's energy had a search for lower electronic states, spin-polarised ones included (a lighter one in HSE06). Each gas is the lowest of a few shapes, in each functional's own lowest spin, which needn't be the measured ground state.", "starting_surface": "H₂₄Si₆₀, over 125.4 Å². The slab was cut from the bulk crystal, with 5 atomic layers and an H-capped back. The lowest layer and its H are held.", "search": "Basin hopping with short anneals, on the learned potentials PET-MAD-XS and PET-MAD-S (1.6), which have no spin, tried 6,195 structures, with the added atoms on the surface, in its bonds and beneath it. The lowest structures on like materials and with other added elements were also tried here, first on a learned potential. The surface's own atoms could move, but none was added or lost beyond the exchange, which fixes only the net composition. A structure didn't count if a molecule had come off (but for a hydride that hydrogen bonds hold), if two like added atoms had bonded, if one lay among the held atoms, or if it stood over 6 Å above the starting top. DFT calculated 5 of them and relaxed 4, with PET-MAD-S choosing the optimiser's steps. The lowest in this cell needn't be the real surface's form, nor one that it can reach.", "known_errors": "This kind's check against measurements passed for structures, and missed for energies and levels. In r²SCAN+rVV10, 25 bond lengths of adatoms on metals, Si and Ge were off by a mean 1.3% (0.03 Å), and the commonest site was right in all 30 layers, though for I on Ni(100) the lowest structure was a rebuilt one, and not the measured overlayer. It overbound H, O, Cl and I on metals by a mean 12% of the bond to the free atom (0.41 eV in 14 cases, against a mark of 8%), and by 28% in the four with a halogen. On those 14, rev-vdW-DF2 erred by 12% and RPBE by 5%. They take the lowest calculated coverage, which can be below the measured one. In r²SCAN+rVV10, eight changes of a work function, ionisation energy or electron affinity were off by a mean 38% (0.51 eV, against a mark of 25%), and 11 of 12 measured signs were right. The largest error was 87% (2.6 eV), for O on diamond, where the search found a rebuilt layer that the real surface needn't have. No binding energy was checked on a semiconductor. Against nine measured enthalpies of reactions among main-group gases, the bare electronic energies were off by a mean 2% (0.16 eV) in r²SCAN+rVV10, 8% in RPBE, 5% in rev-vdW-DF2 and 2% in HSE06. Against four of tungsten's fluorides, which also lack spin–orbit coupling, r²SCAN+rVV10 overbound by a mean 7% (0.9 eV). Removal energies haven't been checked against measurements, and aren't etch rates. They can jump by several eV between coverages, with how well the hole heals. Of about 1,600 whose remaining atoms another calculation also reached, a fifth were over 10% lower with the rest in its lowest known form. RPBE's removal energies can be far below the others'. In one test each on Si, TiN and HfO₂, relaxing the slabs in RPBE at its own volume raised them by 1, 5 and 19% (up to 0.65 eV), which closed under a fifth of that difference. A second search, twice as hard and from another seed, ended over 0.05 eV a cell above or below the first in 3 of 78 plain overlayers, and in 33 of 76 rebuilt layers. Those 33 differed by a median 3% of the mean reaction energy (0.04 eV), and four by over 10%. On the same structures and one k-point, VASP differed from our DFT code by a mean 0.7% in both 173 reaction energies (0.01 eV) and 100 removal energies (0.03 eV).", "lowest_structure_in_r²SCAN+rVV10": "The added atoms lie on the surface, and break none of its back bonds.", "reaction_energies_eV (negative is downhill)": [{"reaction": "H(surface) + HF(g) → F(surface) + H₂(g)", "mean_from_the_starting_surface": {"r²SCAN+rVV10": -1.02, "RPBE": -0.84, "rev-vdW-DF2": -0.99, "HSE06": -0.82}, "methods_on_its_sign": "they agree", "mean_from_1_to_3_in_the_cell": {"r²SCAN+rVV10": -1.02, "RPBE": -0.83, "rev-vdW-DF2": -0.98, "HSE06": -0.81}}, {"reaction": "H(surface) + 1/2 F₂(g) → F(surface) + 1/2 H₂(g)", "mean_from_the_starting_surface": {"r²SCAN+rVV10": -3.84, "RPBE": -3.54, "rev-vdW-DF2": -3.7, "HSE06": -3.72}, "methods_on_its_sign": "they agree"}], "taking_off_an_atom": {"about": "The energy to take one atom of the surface into the gas, alone or with ligands from within 5 Å. PET-MAD-S ranked up to 12 unlike atoms that have enough within that reach, mostly with only their own and the nearest others, and DFT relaxed what the easiest of those left behind. That had no further search, so each value is an upper bound on its reaction's energy in this cell. A lone atom was taken from a modified site. Bonds and moves are net changes, since a like atom can drop into the hole. Only these products were tried.", "from_this_surface": [{"leaves_as": "SiF(g)", "its_unpaired_electrons_in_r²SCAN+rVV10": 1, "energy_eV": {"r²SCAN+rVV10": 5.66, "RPBE": 4.61, "rev-vdW-DF2": 5.12, "HSE06": 5.48}, "methods_on_the_sign": "they agree", "bonds_cut": {"Si–Si": 3}, "net_bonds_gained_by_the_rest": {"Si–Si": 2}, "its_ligands": "It had 1 of its 1 ligand already.", "atoms_tried": 5, "largest_move_of_the_rest_Å": 1.31, "doubts": ["Some of these results are doubtful; see the notes after them."], "notes_on_the_results": {"doubts": ["It has little or no gap in r²SCAN+rVV10, and the mesh was chosen for a slab with one."]}}, {"leaves_as": "SiF₂(g)", "its_unpaired_electrons_in_r²SCAN+rVV10": 0, "energy_eV": {"r²SCAN+rVV10": 4.74, "RPBE": 3.77, "rev-vdW-DF2": 4.34, "HSE06": 4.49}, "methods_on_the_sign": "they agree", "bonds_cut": {"Si–Si": 3, "Si–F": 1}, "net_bonds_gained_by_the_rest": {"Si–Si": 1}, "its_ligands": "It had 1 of its 2 ligands, and took 1 from other atoms.", "atoms_tried": 3, "largest_move_of_the_rest_Å": 1.74}], "from_the_starting_surface": [{"leaves_as": "SiH(g)", "its_unpaired_electrons_in_r²SCAN+rVV10": 1, "energy_eV": {"r²SCAN+rVV10": 6.34, "RPBE": 5.36, "rev-vdW-DF2": 5.85, "HSE06": 6.21}, "methods_on_the_sign": "they agree", "bonds_cut": {"Si–Si": 3}, "net_bonds_gained_by_the_rest": {"Si–Si": 2}, "its_ligands": "It had 1 of its 1 ligand already.", "atoms_tried": 2, "largest_move_of_the_rest_Å": 1.29, "doubts": ["Some of these results are doubtful; see the notes after them."], "notes_on_the_results": {"doubts": ["It has little or no gap in r²SCAN+rVV10, and the mesh was chosen for a slab with one."]}}]}, "the_modified_layer": {"about": "All in r²SCAN+rVV10, as means over each group. For the surface's own atoms, two numbers are the values before and after the modification. Bonds are judged by distance. A back bond joins two of the starting surface's atoms, other than H and terminal groups, and counts as broken once it's 25% longer or another atom has gone into it. ICOHP (more negative for a stronger covalent bond, and not a bond energy) and the bond order ICOBI come from our DFT code's own, still provisional projection, and compare only between bonds of the same elements. Bader's charges are left out where their basins are in doubt. Löwdin's depend on the projection, and show only trends.", "added_atoms": [{"atoms": "3 F, bonded to 1 Si", "height_over_those_Å": 1.3, "Bader_charge_e": -0.88, "Löwdin_charge_e": -0.48, "F–Si": {"length_Å": 1.618, "ICOHP_eV": -7.87, "ICOBI": 0.64}}], "lowest_and_highest_added_atom_over_the_starting_top_Å": [0.07, 0.07], "mean_distance_to_the_nearest_like_added_atom_Å": {"F": 5.68}, "the_surface's_atoms": [{"atoms": "3 Si, bonded to 1 F of the added atoms", "rise_Å": -0.02, "Bader_charge_e": [0.67, 0.78], "change_of_Löwdin_charge_e": 0.55, "back_bonds_an_atom": {"before": 3.0, "kept": 3.0}, "kept_back_bonds": {"to": "Si", "length_Å": [2.346, 2.347], "ICOHP_eV": [-5.56, -5.7], "ICOBI": [0.951, 0.915]}}], "broken_back_bonds_in_the_cell": 0}, "levels_eV": {"about": "The edges are the highest filled and lowest empty levels on the mesh, from the vacuum over the top face. The whole slab's are often states of its untreated back, so the upper half's take only levels with a third or more of their weight above about the starting slab's middle, and can jump by 1 eV or more as a level crosses that share. They are a thin slab's, which may be surface states, and aren't the bulk's ionisation energy or electron affinity.", "edges": {"r²SCAN+rVV10": {"before": {"whole_slab": [-4.82, -3.59], "upper_half": [-4.82, -3.59]}, "after": {"whole_slab": [-5.23, -4.01], "upper_half": [-5.23, -4.01]}}, "HSE06": {"before": {"whole_slab": [-5.05, -3.4], "upper_half": [-5.05, -3.4]}, "after": {"whole_slab": [-5.49, -3.85], "upper_half": [-5.49, -3.85]}}}, "rise_of_the_vacuum_level_over_the_held_atoms'_potential": {"r²SCAN+rVV10": 0.42, "RPBE": 0.4, "rev-vdW-DF2": 0.42, "HSE06": 0.45}}, "other_structures": {"others_that_r²SCAN+rVV10_relaxed_to_within_0.01_to_0.2_eV_a_cell": 2, "some_with_other_sites_or_bonds (which needn't be the next lowest)": [{"r²SCAN+rVV10_energy_above_this_one_eV_a_cell": 0.75, "added_atoms": "3 F bonded to 1 Si. Broken bonds of the surface's own: 1. New ones: 1."}]}, "structure": {"about": "Relaxed in r²SCAN+rVV10, in Cartesian Å, and without its 48 deepest atoms.", "cell": [[11.531, 0.0, 0.0], [0.0, 10.872, 0.0], [0.0, 0.0, 30.0]], "added": ["F 7.69 0.94 12.16", "F 7.69 6.38 12.16", "F 1.92 8.57 12.16"], "others": ["H 9.61 8.63 12.10", "H 5.76 8.63 12.10", "H 3.85 6.31 12.09", "H 1.92 3.21 12.09", "H 11.53 6.31 12.09", "H 0.01 0.87 12.09", "H 3.84 0.88 12.09", "H 5.76 3.20 12.09", "H 9.61 3.20 12.09", "Si 5.76 9.51 10.89", "Si 9.62 9.51 10.89", "Si 3.85 5.43 10.89", "Si 0.00 5.43 10.89", "Si 5.76 4.08 10.89", "Si 9.62 4.08 10.89", "Si 1.92 4.09 10.89", "Si 3.85 10.87 10.88", "Si 11.53 10.87 10.88", "Si 7.69 10.85 10.86", "Si 7.69 5.41 10.86", "Si 1.92 9.54 10.86", "Si 1.92 2.72 8.97", "Si 3.85 6.79 8.97", "Si 0.00 6.79 8.97", "Si 5.77 8.15 8.97", "Si 5.77 2.72 8.97", "Si 9.61 8.15 8.97", "Si 9.61 2.72 8.97", "Si 3.84 1.36 8.97", "Si 0.00 1.36 8.97", "Si 7.69 1.36 8.96", "Si 7.69 6.79 8.96", "Si 1.92 8.15 8.96"]}, "run_times": ["r²SCAN+rVV10 relaxation of the starting surface in our DFT code, with other functionals' single points (84 atoms): 344 s on 16 vCPUs (AMD EPYC).", "r²SCAN+rVV10 relaxations of a gas in our DFT code, with other functionals' single points, 6 runs (2 to 3 atoms): 29 to 1,851 s each on 8 vCPUs (AMD EPYC).", "relaxations with the treatment undone, on the learned potential PET-MAD-S (1.6): 110 s on 16 vCPUs (AMD EPYC).", "r²SCAN+rVV10 relaxations of the surfaces that products leave behind, in our DFT code, with other functionals' single points, 2 runs (81 to 82 atoms): 886 to 2,545 s each on 16 vCPUs (AMD EPYC).", "HSE06 single points in our DFT code, from r²SCAN+rVV10's states, 2 runs (84 atoms): 1,144 to 2,749 s each on 32 vCPUs (AMD EPYC 9755, Intel Xeon).", "a look for atoms to remove, on the learned potential PET-MAD-S (1.6), 2 runs: 26 to 32 s each on 16 vCPUs (Intel Xeon).", "basin hopping on the learned potentials PET-MAD-XS and PET-MAD-S (1.6), 2 runs (84 atoms): 649 to 787 s each on 16 vCPUs (Intel Xeon).", "r²SCAN+rVV10 relaxations of a coverage's candidates in our DFT code, with other functionals' single points (84 atoms): 1,140 s on 16 vCPUs (Intel Xeon 6975P-C).", "relaxations with a learned potential, and not DFT, 2 runs (84 atoms): 1 s each on one shared H100."]}